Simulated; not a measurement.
{"formula": "WNi8Ir2", "space_group": "P-1", "property": "magnetic ground state among collinear orders", "method": {"name": "r²SCAN", "program": "dft", "known_error": "On metals of V to Ni other than oxides and halides in our tests, it told rightly whether a magnet has a net moment or is an antiferromagnet in 82 of 96, made strong magnets' net moments 14% too large on average, and gave moments to 13 of 22 that have no magnetic order. Its competing phases and elements may have used any of our builds. Put on one zero, their energies agreed within 0.13 meV per atom in nine of ten, but about one magnetic run in fifty ended in another state."}, "notes": ["The moments are spins alone, and a site's is that within a sphere whose radius is about 0.4 of its atom's shortest bond.", "A label such as Ni1 counts that element's sites, in the structure's order.", "The values with spin–orbit coupling rest on a further run, with no atom moved and the spins started along c. All the others leave it out.", "Moments that are too large can reverse the polarisation's sign, as they do in iron.", "In our tests r²SCAN made most magnetic metals' net moments too large, a few by over half. A weak moment can be several times too large, and even a large one may not be real."], "caution": "Some of these results are doubtful; see the notes after them.", "values": {"magnetic_order": "ferromagnetic", "kind_of_order_is_decided_in_this_method": false, "net_moment_μB_per_formula_unit": 1.78, "magnetisation_T": 0.16, "site_moments_μB": {"W": -0.05, "Ni1": 0.16, "Ni2": 0.27, "Ni3": 0.23, "Ni4": 0.09, "Ir": 0.23}, "spin_polarisation_at_fermi_level_percent": -23, "with_spin_orbit": {"sizes_of_spin_moments_μB": {"Ni": {"from": 0.07, "to": 0.22}, "Ir": 0.18}, "net_spin_moment_μB_per_formula_unit": 1.42}, "without_it_on_the_same_k_points": {"sizes_of_spin_moments_μB": {"Ni": {"from": 0.09, "to": 0.26}, "Ir": 0.23}, "net_spin_moment_μB_per_formula_unit": 1.74}, "list_of_orders": [{"order": "parallel spins", "energy_meV_per_magnetic_atom": 0}, {"order": "no moments", "energy_meV_per_magnetic_atom": 2.1}]}, "structure": {"cell": {"a": 4.378, "b": 4.455, "c": 6.678, "alpha": 89.41, "beta": 83.45, "gamma": 80.18}, "sites": [["W", "1a", 0, 0, 0], ["Ni", "2i", 0.0859, 0.8182, 0.6392], ["Ni", "2i", 0.1799, 0.6378, 0.2669], ["Ni", "2i", 0.272, 0.4552, 0.9111], ["Ni", "2i", 0.4527, 0.0922, 0.1792], ["Ir", "2i", 0.3641, 0.2726, 0.5496]], "relaxed_in": "r²SCAN", "starting_structure": "a calculated one from the Alexandria database"}, "ground_state": {"method": "r²SCAN", "program": "dft", "energy_above_hull_meV_per_atom": 92}, "notes_on_the_results": {"notes": ["By their coarse meshes of k-points, the list's energies can be several meV off.", "The polarisation is averaged over about 0.1 eV, and is negative since it favours the minority spin.", "The magnetic order is undecided, since the lowest states are too close to rank with confidence. One of them has no moments, and the values are for another. DFT often gives a metal weak moments that the real one lacks, so this one's may not be real.", "This is the lowest state found from nine collinear starts. The list's distances and energies, per magnetic atom, are from rougher runs with fewer k-points, on the structure relaxed from parallel spins. With the two compared states relaxed and with the full k-points, the best other state lies 1.8 meV per magnetic atom higher. The atoms that count as magnetic here are 3/4 of the Ni and all of the Ir."]}}